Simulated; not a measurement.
{"formula": "Hg2NbCl5", "space_group": "I4mm", "property": "magnetic ground state among collinear orders", "method": {"name": "r²SCAN+rVV10", "program": "dft", "known_error": "On oxides and halides that come out as metals without a U in our tests, it told rightly whether a magnet has a net moment or is an antiferromagnet in 25 of 44, and gave moments to 32 of 38 that have no magnetic order. Its competing phases and elements may have used any of our builds. Put on one zero, their energies agreed within 0.13 meV per atom in nine of ten, but about one magnetic run in fifty ended in another state."}, "notes": ["The moments are spins alone, and a site's is that within a sphere whose radius is about 0.4 of its atom's shortest bond. That holds only a third to three quarters of a 4d or 5d ion's spin.", "The values with spin–orbit coupling rest on a further run, with no atom moved and the spins started along c. All the others leave it out.", "Without a U, r²SCAN+rVV10 can turn an insulating oxide or halide with moments into a metal.", "r²SCAN+rVV10 can give a metal moments that are too large, or that the real one lacks, and can choose the wrong order."], "caution": "Some of these results are doubtful; see the notes after them.", "values": {"magnetic_order": "antiferromagnetic", "kind_of_order_is_decided_in_this_method": true, "net_moment_μB_per_formula_unit": 0.0, "site_moments_μB": {"Nb": [0.31, -0.31]}, "with_spin_orbit": {"sizes_of_spin_moments_μB": {"Nb": 0.25}}, "without_it_on_the_same_k_points": {"sizes_of_spin_moments_μB": {"Nb": 0.26}}, "list_of_orders": [{"order": "the ground state's order (spins opposed in none of the Nb–Nb pairs at 5.57 Å and all at 6.95 Å)", "energy_meV_per_magnetic_atom": -1.8}, {"order": "parallel spins", "energy_meV_per_magnetic_atom": 0}, {"order": "spins opposed in all of the Nb–Nb pairs at 5.57 Å and half at 6.95 Å", "energy_meV_per_magnetic_atom": 7.6}, {"order": "spins opposed in none of the Nb–Nb pairs at 5.57 Å and half at 6.95 Å", "energy_meV_per_magnetic_atom": 18.9}]}, "structure": {"cell": {"a": 8.996, "c": 5.588}, "sites": [["Hg", "4b", 0, 0.5, 0], ["Nb", "2a", 0, 0, 0.1959], ["Cl", "2a", 0, 0, 0.5983], ["Cl", "8c", 0.1781, 0.1781, 0.0923]], "relaxed_in": "r²SCAN+rVV10", "starting_structure": "a calculated one from the Alexandria database"}, "ground_state": {"method": "r²SCAN+rVV10", "program": "dft", "energy_above_hull_meV_per_atom": 77}, "notes_on_the_results": {"notes": ["By their coarse meshes of k-points, the list's energies can be several meV off.", "Spins are parallel out to 5.59 Å, and opposed in all of the Nb–Nb pairs at 6.95 Å and in none at 9.00 Å. The spins form alternating (100) layers, 4.5 Å apart.", "This is the lowest state found from 11 collinear starts. The list's distances and energies, per Nb, are from rougher runs with fewer k-points, on the structure relaxed from parallel spins. With the two compared states relaxed and with the full k-points, this state lies 4.2 meV per Nb below parallel spins. The list leaves out the state without moments, which lies at +49."]}}